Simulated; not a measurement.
{"formula": "K4Au2BiAs", "space_group": "Amm2", "property": "effective masses", "method": {"name": "r²SCAN+rVV10 without spin–orbit coupling or phonons, as the bare bands' conductivity masses, averaged over each edge's carriers at 300 K", "program": "The DFT code and BoltzTraP2 26.3.1", "known_error": "Without spin–orbit coupling, masses in compounds of Tl, Pb, Bi, Po or At can be far off, and in our tests on two lead chalcogenides were about four times the measured ones or more."}, "notes": ["A carrier's mass is the harmonic mean over directions.", "The distance to the next band is the least at one k-point, among the states within 0.1 eV of the edge.", "Spin–orbit coupling on its heavy atoms can change the masses markedly.", "Coordinates of k are in the reciprocal axes of the conventional cell.", "The remaining notes are on the crystal's structure and ground state.", "Without spin–orbit coupling, the gap in r²SCAN+rVV10 of a compound of Pb, Bi or Po can be far wider than the real one, as it is in PbTe and Bi₂Te₃.", "With spin–orbit coupling a gap in r²SCAN+rVV10 is usually too narrow, so it needn't be nearer the real one than the gap without."], "values": {"electron_mass_mₑ": 0.35, "electron_masses_by_direction_mₑ": {"along a": 0.17, "along b": 0.67, "along c": 0.88}, "electron_density_of_states_mass_mₑ": 0.45, "effective_density_of_conduction_states_at_300_K_per_cm3": 7.6e+18, "conduction_bottom_at": "Γ", "distance_to_the_next_conduction_band_eV": 0.32, "hole_mass_mₑ": 1.9, "hole_masses_by_direction_mₑ": {"along c": 1.5, "along a": 1.6, "along b": 3.6}, "hole_density_of_states_mass_mₑ": 2.1, "effective_density_of_valence_states_at_300_K_per_cm3": 7.8e+19, "valence_top_at": "zone-boundary point k = (0, 1, 0)", "distance_to_the_next_valence_band_eV": 0.55}, "structure": {"cell": {"a": 6.43, "b": 10.211, "c": 7.705}, "sites": [["K", "4d", 0, 0.1646, 0], ["K", "4e", 0.5, 0.178, 0.3267], ["Au", "4c", 0.2677, 0, 0.6855], ["Bi", "2a", 0, 0, 0.4093], ["As", "2b", 0.5, 0, 0.9461]], "relaxed_in": "r²SCAN+rVV10", "starting_structure": "a calculated one from the Open Quantum Materials Database"}, "ground_state": {"method": "r²SCAN+rVV10", "program": "dft", "energy_above_hull_meV_per_atom": 8, "magnetic_order": "none"}, "run_times": {"this_property": ["r²SCAN+rVV10 single point with band energies (8 atoms, 36 k-points, bands at 45 k-points): 15 s on 4 vCPUs (AMD EPYC).", "r²SCAN+rVV10 single point with band energies, 5 runs (8 atoms, 36 k-points): from 10 s (bands at 253 k-points) to 18 s (bands at 247 k-points) on 16 vCPUs, summing to 74 s.", "BoltzTraP2, band interpolation and Boltzmann transport (8 atoms, 5 bands, 767 irreducible k-points): 20 s on 4 vCPUs (AMD EPYC).", "Together these used 22 vCPU-minutes."]}}